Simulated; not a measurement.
{"formula": "Na2NdPmTe4", "space_group": "P2/m", "property": "relaxed structure and formation energy", "method": {"name": "r²SCAN+rVV10", "program": "our DFT code"}, "notes": ["A learned potential took the relaxation's first steps, and DFT finished it. No distortion of lower symmetry was looked for, except any that an order of spins or orbitals brings, so the crystal may be unstable against one.", "The values with spin–orbit coupling rest on a further run, with no atom moved. All the others leave it out. In our tests on six compounds, our DFT code and VASP differed by 0.01 eV per atom on average in the coupling's effect on the formation energy.", "The hull is built from a list of measured and predicted phases of these elements, in the same method. Most of those were relaxed by a learned potential and then loosely by DFT, which in a few left the potential's cell as it was.", "The density takes Pm's mass number as 145.", "A label such as Na1 counts that element's sites, in the structure's order.", "The formation energy is relative to bcc Na, double hcp Nd, double hcp Pm and trigonal Te.", "Our list of phases has no other structure of this formula, so none was compared.", "Nd and Pm are calculated as trivalent, with their 4f electrons held in the core, so those moments and levels are left out. Their PAW files are pslibrary's, regenerated with an added f projector that was set by agreement with VASP.", "Holding 4f in the core leaves false steps in formation energy from one lanthanide to the next. The energy above the hull mostly cancels these steps. A frozen 4f shell overstates the lanthanides' contraction. In our r²SCAN tests against measured cells, insulators' volumes were typically 2% too large with Pr or Nd and 1 to 2% too small with Dy to Tm, against 0.5% too large with Y, La or Lu.", "Promethium has no stable isotope, so this crystal is radioactive.", "The gap in r²SCAN+rVV10 is typically 20 to 30% too narrow, by our tests.", "With spin–orbit coupling a gap in r²SCAN+rVV10 is usually too narrow, so it needn't be nearer the real one than the gap without.", "Its values with spin–orbit coupling are our DFT code's without it, plus the changes that VASP finds in r²SCAN, since our DFT code can't add it with our PAW files that hold 4f electrons in the core."], "structure": {"cell": {"a": 7.798, "b": 4.503, "c": 7.878, "beta": 109.26}, "sites": [["Na", "1a", 0, 0, 0], ["Na", "1e", 0.5, 0.5, 0], ["Nd", "1f", 0, 0.5, 0.5], ["Pm", "1g", 0.5, 0, 0.5], ["Te", "2m", 0.249, 0, 0.7428], ["Te", "2n", 0.2541, 0.5, 0.2581]], "relaxed_in": "r²SCAN+rVV10", "before_relaxation": {"source": "a calculated one from the Alexandria database", "space_group": "P2/m", "cell": {"a": 7.854, "b": 4.536, "c": 8.015, "beta": 109.07}, "sites": [["Na", "1a", 0, 0, 0], ["Na", "1e", 0.5, 0.5, 0], ["Nd", "1f", 0, 0.5, 0.5], ["Pm", "1g", 0.5, 0, 0.5], ["Te", "2m", 0.2478, 0, 0.7389], ["Te", "2n", 0.2554, 0.5, 0.2619]]}}, "values": {"formation_energy_eV_per_atom": -1.579, "energy_above_hull_meV_per_atom": 0, "band_gap_eV": 1.37, "gap_is_direct": true, "least_direct_gap_eV": 1.37, "density_g_per_cm3": 5.38, "volume_Å3_per_atom": 32.64, "magnetic_order_without_4f_moments": "none", "formation_energy_with_spin_orbit_eV_per_atom": -1.566, "band_gap_with_spin_orbit_eV": 1.08, "least_direct_gap_with_spin_orbit_eV": 1.08, "dimensions_of_bonding": 3, "is_polar": false, "nearest_neighbours_Å": {"Pm–Te": 3.16, "Nd–Te": 3.17, "Na–Te": 3.22}, "neighbours": {"Na1": "6 Te at 3.24 Å [NaTe₆ octahedron]", "Na2": "6 Te at 3.22 Å [NaTe₆ octahedron]", "Nd": "6 Te at 3.17 Å [NdTe₆ octahedron]", "Pm": "6 Te at 3.16 Å [PmTe₆ octahedron]", "Te1": "1 Pm at 3.16 Å, 2 Nd at 3.17 Å and 3 Na (2 at 3.22 and 1 at 3.24 Å)", "Te2": "2 Pm at 3.16 Å, 1 Nd at 3.17 Å and 3 Na (1 at 3.22 and 2 at 3.24 Å)"}, "lowest_mixture_of_other_formulas": [{"formula": "NaNdTe2", "space_group": "R-3m", "share_of_atoms": 0.5, "formation_energy_eV_per_atom": -1.579, "structure_is_by_analogy": true}, {"formula": "NaPmTe2", "space_group": "R-3m", "share_of_atoms": 0.5, "formation_energy_eV_per_atom": -1.58, "structure_is_by_analogy": true}], "energy_above_that_mixture_meV_per_atom": 0}, "notes_on_the_results": {"notes": ["Through its 6 Te, Na1 shares edges with 6 Na, 4 Nd and 2 Pm, and corners with 6 Pm. Through its 6 Te, Na2 shares edges with 6 Na, 2 Nd and 4 Pm, and corners with 6 Nd. Through its 6 Te, Nd shares edges with 6 Na, 2 Nd and 4 Pm, and corners with 6 Na. Through its 6 Te, Pm shares edges with 6 Na, 4 Nd and 2 Pm, and corners with 6 Na.", "No moments survive from a start with parallel spins.", "The band gap is direct, at Γ. The conduction bands are as low at the zone-boundary point k = (0.5, 0.5, −0.5), to within 0.01 eV. Here k is in the reciprocal axes of the conventional cell.", "In VASP's r²SCAN, the gap with spin–orbit coupling is 1.11 eV, against 1.40 eV without it. Its band edges weren't searched for again with spin–orbit coupling, so its gap with that may be too wide."], "on_the_method": {"known_error": "On compounds with a large volume per atom in our tests, it missed measured formation enthalpies by 0.06 eV per atom and volumes by 1.7% on average. Its competing phases and elements may have used any of our builds. Put on one zero, their energies agreed within 0.13 meV per atom in nine of ten, but about one magnetic run in fifty ended in another state."}}, "run_times": {"relaxation_and_ground_state": ["The learned potential PET-OMat, first guess at the structure, which DFT may not use (8 atoms): 12 s on 4 vCPUs (AMD EPYC).", "Our DFT code, r²SCAN+rVV10 single point, 2 runs (8 atoms): 19 s (32 k-points, spin-polarised) and 21 s (128 k-points) on 4 vCPUs (Intel Xeon).", "Our DFT code, r²SCAN+rVV10 relaxation (8 atoms, 32 k-points, 6 steps): 32 s on 4 vCPUs (Intel Xeon).", "Our DFT code, r²SCAN+rVV10 single point with band energies (8 atoms, 32 k-points, bands at 94 k-points): 13 s on 16 vCPUs (Intel Xeon).", "Our DFT code, r²SCAN+rVV10 single point with band energies (8 atoms, 32 k-points, bands at 25 k-points): 18 s on 4 vCPUs (Intel Xeon)."]}}